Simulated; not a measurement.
{"formula": "CaC2", "space_group": "I4/mmm", "property": "relaxed structure and ground state", "method": {"name": "SCAN", "program": "VASP 6.6.1", "in_general": "The crystal is relaxed with density functional theory in VASP, a plane-wave PAW code, using SCAN, a meta-GGA functional, with spin. DFT starts from a learned potential's guess (PET-MAD or PET-OMat) where that lies near the starting structure, and from the starting structure too where the guess goes far. A few collinear magnetic orders are tried wherever a moment survives, and the relaxation keeps the starting symmetry unless such an order lowers it. All this is at 0 K, for perfectly ordered crystals, without zero-point energy, spin–orbit coupling, a Hubbard U or long-range dispersion forces. VASP gives the energies, forces and stresses, and our own optimiser moves the atoms and the cell, with the stress corrected for the finite cutoff."}, "values": {"volume_Å3_per_atom": 15.78, "density_g_per_cm3": 2.25, "formation_energy_eV_per_atom": -0.113, "band_gap_eV": 1.63, "least_direct_gap_eV": 2.7, "magnetic_order": "none"}, "structure": {"cell": {"a": 3.852, "c": 6.378}, "sites": [["Ca", "2a", 0, 0, 0], ["C", "4e", 0, 0, 0.402]], "relaxed_in": "SCAN", "starting_structure": "a calculated one from the Materials Project", "before_relaxation": {"space_group": "I4/mmm", "cell": {"a": 3.869, "c": 6.404}, "sites": [["Ca", "2a", 0, 0, 0], ["C", "4e", 0, 0, 0.4021]]}}, "notes_on_the_results": {"notes": ["Relaxed CaC₂: space group I4/mmm, 3 atoms in the primitive cell, 15.78 Å³ per atom, 2.25 g/cm³", "Neighbours: Ca has 10 C (2 at 2.56 and 8 at 2.79 Å). C has 1 C at 1.25 Å and 5 Ca (1 at 2.56 and 4 at 2.79 Å). The shortest Ca–Ca distance is 3.85 Å.", "Formation energy: −0.113 eV per atom, from fcc Ca (space group Fm-3m) and graphite (space group P6_3/mmc).", "Magnetism: no moments survive from a start with parallel spins.", "Band gap (SCAN): 1.63 eV, indirect, from the zone-boundary point k = (0, 0, 1) to the zone-boundary point k = (0.5, 0.5, 0). The least direct gap is 2.70 eV, at the zone-boundary point k = (0.5, 0.5, 0). Here k is in the reciprocal axes of the conventional cell."]}, "run_times": {"this_calculation": ["VASP, SCAN single point, 2 runs (3 atoms): 26 s (432 k-points) and 31 s (5×5×5 k-mesh, spin-polarised, light settings) on 4 vCPUs (Intel Xeon).", "The learned potential PET-OMat, finite-difference Hessian to precondition DFT's relaxation (3 atoms): 9 s on 4 vCPUs (AMD EPYC).", "VASP, SCAN relaxation (3 atoms, 5×5×5 k-mesh, 3 steps): 63 s on 4 vCPUs (Intel Xeon).", "VASP, SCAN single point with band energies (3 atoms, 200 k-points, bands at 119 k-points): 60 s on 4 vCPUs (Intel Xeon).", "Together these used 13 vCPU-minutes."]}}